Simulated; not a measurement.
{"formula": "Cs3Na2UCl9", "space_group": "P-3m1", "property": "electric field gradients and quadrupole couplings", "method": {"name": "r²SCAN+U (U = 1 eV on uranium)", "program": "dft", "known_error": "In our tests on 74 crystals, none a known magnet or with a U, 83 quadrupole couplings lay typically 10% from the measured ones, but small ones can be far off, and in four salts with nearly degenerate d orbitals Fe's Mössbauer splittings were mostly 1.6 to 3 times too large."}, "notes": ["The gradients are for atoms at rest. Vzz is the tensor's principal value of largest size. A coupling is the size of eQVzz/h, for the isotope's tabulated quadrupole moment Q (Stone, IAEA, INDC(NDS)-0833, 2021). A site's number counts its element's sites in the structure's order.", "Spin–orbit coupling is left out, which can move the gradients at and beside U. In our tests it moved some heavy elements' by next to nothing, and Bi's in Bi₂Se₃ by over half.", "The gradients are those of the magnetic state, whose order, uneven filling of the orbitals or slight distortion can give a site a gradient or an asymmetry that the structure's symmetry forbids. Where it makes a site's atoms differ, the largest is given. An NQR line leaves out the hyperfine field of that order, which would split it.", "The remaining notes are on the crystal's structure and ground state.", "The ground state's moments on uranium are the spins alone, without the orbital moments that spin–orbit coupling brings. The real moments on uranium, and their order, may be quite different, or they may vanish.", "In our tests on UO₂, CeO₂ and CeF₃, the gap in r²SCAN+U was about 1 to 3 eV too narrow (against the measured gaps in Chen and Kaltsoyannis, J. Phys. Chem. C 126, 11426, 2022; Lukens et al., Chemical Science, 2023; and Itoh et al., Journal of Luminescence, 2009).", "With spin–orbit coupling a gap in r²SCAN+U is usually too narrow, so it needn't be nearer the real one than the gap without.", "r²SCAN+U can choose the wrong magnetic order, or give one to a crystal that really has none."], "caution": "The crystal's structure or ground state is in some doubt; see the notes after the results.", "structure": {"cell": {"a": 7.661, "c": 9.554}, "sites": [["Cs", "1a", 0, 0, 0], ["Cs", "2d", "1/3", "2/3", 0.2784], ["Na", "2d", "1/3", "2/3", 0.8507], ["U", "1b", 0, 0, 0.5], ["Cl", "3e", 0.5, 0, 0], ["Cl", "6i", 0.1625, 0.8375, 0.6577]], "relaxed_in": "r²SCAN+U (U = 1 eV on uranium)", "starting_structure": "a calculated one from the Alexandria database"}, "values": {"sites": {"Cs1": {"Vzz_1e21_V_per_m2": 5.95, "asymmetry": 0.03, "isotope": "133Cs", "quadrupole_coupling_size_MHz": 0.494, "highest_NQR_line_MHz": 0.106}, "Cs2": {"Vzz_1e21_V_per_m2": -2.92, "asymmetry": 0.03, "isotope": "133Cs", "quadrupole_coupling_size_MHz": 0.242, "highest_NQR_line_MHz": 0.052}, "Na": {"Vzz_1e21_V_per_m2": 0.29, "asymmetry": 0.0, "isotope": "23Na", "quadrupole_coupling_size_MHz": 0.721, "highest_NQR_line_MHz": 0.36}, "U": {"Vzz_1e21_V_per_m2": null}, "Cl1": {"Vzz_1e21_V_per_m2": 1.53, "asymmetry": 0.55, "Vzz_axis": "at 36° to its shortest bond (to Na)", "isotope": "35Cl", "quadrupole_coupling_size_MHz": 3.02, "highest_NQR_line_MHz": 1.58}, "Cl2": {"Vzz_1e21_V_per_m2": 3.96, "asymmetry": 0.12, "Vzz_axis": "along its bonds to Na and U", "isotope": "35Cl", "quadrupole_coupling_size_MHz": 7.83, "highest_NQR_line_MHz": 3.92}}}, "ground_state": {"method": "r²SCAN+U", "program": "dft", "energy_above_hull_meV_per_atom": 25, "magnetic_order": "ferromagnetic", "kind_of_order_is_decided_in_this_method": false}, "notes_on_the_results": {"notes": ["In 10²¹ V/m², Vzz comes out as +6.59 (asymmetry 0.14) at U. That isn't given as a value, since the f shell may be partly filled, and this calculation can't be relied on for which of its orbitals are filled.", "By Löwdin's projections, Cl1's p orbital along the axis of Vzz holds 1.89 electrons, and the two across it 1.88 each on average; Cl2's p orbital along the axis of Vzz holds 1.74 electrons, and the two across it 1.83 each on average. These counts move charge from anions to cations, so they compare only between sites with like neighbours, and to about 0.03 electron. In our tests an imbalance of under 0.2 electron followed the gradient poorly.", "The remaining notes are on the crystal's structure and ground state.", "The magnetic order is undecided, since the lowest states are too close to rank with confidence. The spins lie 7.7 Å or more apart and hardly couple, so they would be paramagnetic at all but the lowest temperatures.", "The gap depends on the order: in r²SCAN+U and on the same k-points, another state, with opposed spins and no net moment, has a gap that is 0.05 eV wider.", "An order of the f orbitals shifts atoms by up to 0.01 Å, which is averaged out in the structure that is given.", "The electrons with a U may settle in several states, and this is the lowest that a search found in this cell."]}, "run_times": {"this_property": ["r²SCAN+U single point with electric field gradients (15 atoms, 128 k-points, spin-polarised): 75 s on 16 vCPUs (Intel Xeon).", "r²SCAN+U single point (15 atoms, 128 k-points, spin-polarised): 2.0 min on 16 vCPUs (Intel Xeon).", "Together these used 51 vCPU-minutes."]}}